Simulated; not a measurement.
{"material": "MoSi₂N₄ on BiTeCl", "family": "stacked monolayers of unlike semiconductors", "design": {"first": "BiTeCl", "second": "MoSi2N4"}, "what": "The band offsets of one monolayer on another. The barrier for an electron is the second sheet's conduction edge less the first's, and for a hole the first's valence edge less the second's. Where a sheet's two faces are of different elements, the one named last faces the other sheet. A polar sheet's free structure may be given either way up. No sheet's stability was tested. Structures are Cartesian, in Å.", "method": "The programs are VASP 6.6.1 (our patched build r9) and our DFT code, both without spin polarisation. Each free sheet is relaxed in r²SCAN+rVV10 in VASP, within its structure type, after a rough relaxation in PBEsol. Its band edges against the vacuum are from HSE06 in VASP, plus a shift by spin–orbit coupling. Its r²SCAN edges, which are given for comparison, are also VASP's, without the coupling. For BiTeCl, the spin–orbit shift is the difference between HSE06's bands with and without the coupling, in our DFT code. That sheet's bands are then interpolated onto a finer k-mesh, with the help of r²SCAN's bands with the coupling, also from our DFT code. The rise in the vacuum level across BiTeCl is from HSE06 in VASP, plus what the coupling adds to it in our DFT code's HSE06. For MoSi₂N₄, the spin–orbit shift is from r²SCAN in VASP. A slightly strained common cell gives the spacing, the binding and the dipole that joining makes, which is added to the offsets. The stack is relaxed in r²SCAN+rVV10 in VASP, with no dipole correction. Its binding and dipole are from single points in r²SCAN+rVV10 in our DFT code, with a dipole correction and without spin–orbit coupling. The common cell stands for a twisted or incommensurate stack, on which the spacing and binding depend. The sheets' mixing of states and screening of each other are left out, as are excitons, and an alloy is one ordered cell. The check against measurements used only VASP, with spin–orbit shifts from r²SCAN, so the steps in our DFT code are untested against measurement.", "check_against_measurements": {"summary": "No barrier for electrons was scored against a measurement in this family. Five between dichalcogenides of Mo, W or Pt were missed by 0.07 eV on average (Baranowski 2017, Li 2021, Catanzaro 2023, Zhao 2024, Zhang 2025). The one that was found for another sheet, from MoS₂ into BN, is converted from two measurements for holes that disagree (Xing 2020, Huberich 2026), and the calculation is 1.3 eV under their mean. The barrier for holes failed its check, mostly through doubtful measurements that it missed by up to 2.8 eV, as from WSe₂ into SnS₂ (Zribi 2019). It was 0.4 to 0.5 eV too small into BN from three dichalcogenides (Ulstrup 2019, Sushko 2020, Magorrian 2022), and 0.4 too large from MoSe₂ into PbI₂ (Xiao 2020). From WS₂ into GaS it is 0.97 eV, against 0.58 for stoichiometric GaS and 0.92 for a sulphur-poor film (Lu 2021). The least change below is a guess from those misses. No binding energy was checked.", "properties": {"barrier for electrons": {"bar": "unchecked", "least_change_taken_as_resolved": "0.6 eV"}}, "failed": {"barrier for holes": "an error in a change of 1.12 eV, against a bar of 0.35 and 1.07 for predicting no change, mostly through three doubtful measurements among nine"}}, "caution": "Some of these results are doubtful; see the notes after them.", "first": {"name": "BiTeCl", "formula": "BiTeCl", "structure_type": "octahedra, like CdI₂", "edges_against_the_facing_vacuum_eV": {"r2SCAN": {"valence": -7.133, "conduction": -4.96}, "HSE06": {"valence": -7.416, "conduction": -4.944}, "HSE06_with_spin_orbit_shift": {"valence": -7.183, "conduction": -5.846}}, "edges_in_this_cell's_zone": ["Γ", "Γ"], "gap_eV": 1.337, "least_direct_gap_eV": 1.337, "vacuum_rise_from_far_to_facing_side_eV": 1.3, "before_relaxing": {"symbols": ["Cl", "Bi", "Te"], "cell": [[3.7752, 0.0, 0.0], [-1.8876, 3.269419, 0.0], [0.0, 0.0, 17.550974]], "positions": [[0.0, 2.179613, 7.0], [0.0, 0.0, 8.489593], [1.8876, 1.089806, 10.550974]]}, "relaxed": {"symbols": ["Cl", "Bi", "Te"], "cell": [[4.247868, 0.0, 0.0], [-2.123934, 3.678762, 0.0], [0.0, 0.0, 17.38931]], "positions": [[-0.0, 2.452508, 7.0], [-0.0, 0.0, 8.623537], [2.123934, 1.226254, 10.38931]]}}, "second": {"name": "MoSi2N4", "formula": "MoSi2N4", "structure_type": "seven planes, like MoSi₂N₄", "edges_against_the_facing_vacuum_eV": {"r2SCAN": {"valence": -5.444, "conduction": -3.516}, "HSE06": {"valence": -5.892, "conduction": -3.493}, "HSE06_with_spin_orbit_shift": {"valence": -5.893, "conduction": -3.497}}, "edges_in_this_cell's_zone": ["Γ", "K"], "gap_eV": 2.396, "least_direct_gap_eV": 2.538, "vacuum_rise_from_far_to_facing_side_eV": -0.0, "before_relaxing": {"symbols": ["N", "Si", "N", "Mo", "N", "Si", "N"], "cell": [[2.9484, 0.0, 0.0], [-1.4742, 2.553389, 0.0], [0.0, 0.0, 21.283563]], "positions": [[1.4742, 0.85113, 7.0], [0.0, 1.70226, 7.643982], [0.0, 1.70226, 9.463982], [0.0, 0.0, 10.641782], [0.0, 1.70226, 11.819581], [0.0, 1.70226, 13.639581], [1.4742, 0.85113, 14.283563]]}, "relaxed": {"symbols": ["N", "Si", "N", "Mo", "N", "Si", "N"], "cell": [[2.891217, 0.0, 0.0], [-1.445609, 2.503867, 0.0], [0.0, 0.0, 20.957404]], "positions": [[1.445609, 0.834622, 7.0], [0.0, 1.669245, 7.495911], [0.0, 1.669245, 9.231317], [0.0, -0.0, 10.478702], [0.0, 1.669245, 11.726088], [0.0, 1.669245, 13.461494], [1.445609, 0.834622, 13.957404]]}}, "alignment": "type II, with electrons in BiTeCl and holes in MoSi₂N₄, 0.09 eV apart", "barriers_from_first_into_second_eV": {"electron": 2.306, "hole": -1.247}, "stack": {"principal_strains": [[0.0105, 0.0105], [-0.0102, -0.0102]], "spacing_A": 3.227, "rigid_binding_meV_per_A2": 12.88, "rise_of_second_sheet_by_the_dipole_eV": -0.043, "before_relaxing": {"symbols": ["Cl", "Bi", "Te", "Cl", "Bi", "Te", "Cl", "Bi", "Te", "Cl", "Bi", "Te", "N", "Si", "N", "Mo", "N", "Si", "N", "N", "Si", "N", "Mo", "N", "Si", "N", "N", "Si", "N", "Mo", "N", "Si", "N", "N", "Si", "N", "Mo", "N", "Si", "N", "N", "Si", "N", "Mo", "N", "Si", "N", "N", "Si", "N", "Mo", "N", "Si", "N", "N", "Si", "N", "Mo", "N", "Si", "N", "N", "Si", "N", "Mo", "N", "Si", "N", "N", "Si", "N", "Mo", "N", "Si", "N"], "cell": [[8.585154, 0.0, 0.0], [-4.292576, 7.434962, 0.0], [0.0, 0.0, 27.478714]], "positions": [[0.0, 2.478321, 10.38931], [0.0, 0.0, 8.765773], [2.146289, 1.23916, 7.0], [-2.146288, 6.195801, 10.38931], [-2.146288, 3.717481, 8.765773], [1e-06, 4.956641, 7.0], [4.292577, 2.478321, 10.38931], [4.292577, 0.0, 8.765773], [6.438866, 1.23916, 7.0], [2.146289, 6.195801, 10.38931], [2.146289, 3.717481, 8.765773], [4.292578, 4.956641, 7.0], [6.033436, 3.474427, 20.478714], [-1.120858, 4.300534, 19.982803], [-1.120858, 4.300534, 18.247397], [-2.551718, 5.126641, 17.000012], [-1.120858, 4.300534, 15.752626], [-1.120858, 4.300534, 14.01722], [6.033436, 3.474427, 13.52131], [0.31, 3.474427, 20.478714], [1.74086, 4.300534, 19.982803], [1.74086, 4.300534, 18.247397], [0.310001, 5.126641, 17.000012], [1.74086, 4.300534, 15.752626], [1.74086, 4.300534, 14.01722], [0.31, 3.474427, 13.52131], [3.171718, 3.474427, 20.478714], [4.602578, 4.300534, 19.982803], [4.602578, 4.300534, 18.247397], [3.171719, 5.126641, 17.000012], [4.602578, 4.300534, 15.752626], [4.602578, 4.300534, 14.01722], [3.171718, 3.474427, 13.52131], [7.464295, 0.996106, 20.478714], [0.31, 1.822213, 19.982803], [0.31, 1.822213, 18.247397], [-1.120859, 2.648321, 17.000012], [0.31, 1.822213, 15.752626], [0.31, 1.822213, 14.01722], [7.464295, 0.996106, 13.52131], [1.740859, 0.996106, 20.478714], [3.171718, 1.822213, 19.982803], [3.171718, 1.822213, 18.247397], [1.740859, 2.648321, 17.000012], [3.171718, 1.822213, 15.752626], [3.171718, 1.822213, 14.01722], [1.740859, 0.996106, 13.52131], [4.602577, 0.996106, 20.478714], [6.033437, 1.822213, 19.982803], [6.033437, 1.822213, 18.247397], [4.602577, 2.648321, 17.000012], [6.033437, 1.822213, 15.752626], [6.033437, 1.822213, 14.01722], [4.602577, 0.996106, 13.52131], [4.602577, 5.952748, 20.478714], [-2.551717, 6.778854, 19.982803], [-2.551717, 6.778854, 18.247397], [0.31, 0.17, 17.000012], [-2.551717, 6.778854, 15.752626], [-2.551717, 6.778854, 14.01722], [4.602577, 5.952748, 13.52131], [-1.120859, 5.952748, 20.478714], [0.310001, 6.778854, 19.982803], [0.310001, 6.778854, 18.247397], [3.171718, 0.17, 17.000012], [0.310001, 6.778854, 15.752626], [0.310001, 6.778854, 14.01722], [-1.120859, 5.952748, 13.52131], [1.740859, 5.952748, 20.478714], [3.171719, 6.778854, 19.982803], [3.171719, 6.778854, 18.247397], [6.033436, 0.17, 17.000012], [3.171719, 6.778854, 15.752626], [3.171719, 6.778854, 14.01722], [1.740859, 5.952748, 13.52131]]}, "relaxed": {"symbols": ["Cl", "Bi", "Te", "Cl", "Bi", "Te", "Cl", "Bi", "Te", "Cl", "Bi", "Te", "N", "Si", "N", "Mo", "N", "Si", "N", "N", "Si", "N", "Mo", "N", "Si", "N", "N", "Si", "N", "Mo", "N", "Si", "N", "N", "Si", "N", "Mo", "N", "Si", "N", "N", "Si", "N", "Mo", "N", "Si", "N", "N", "Si", "N", "Mo", "N", "Si", "N", "N", "Si", "N", "Mo", "N", "Si", "N", "N", "Si", "N", "Mo", "N", "Si", "N", "N", "Si", "N", "Mo", "N", "Si", "N"], "cell": [[8.585154, 0.0, 0.0], [-4.292576, 7.434962, 0.0], [0.0, 0.0, 27.558796]], "positions": [[-0.001551, 2.472932, 10.343211], [-0.00076, -0.000399, 8.748451], [2.146223, 1.239134, 7.000281], [-2.151652, 6.197188, 10.343312], [-2.14844, 3.716226, 8.746036], [-0.000543, 4.956321, 7.000566], [4.292888, 2.478395, 10.345547], [4.292069, 0.001172, 8.745057], [6.43749, 1.239473, 7.0], [2.149863, 6.197942, 10.336171], [2.147037, 3.716454, 8.74506], [4.29215, 4.955291, 7.00001], [6.03402, 3.474699, 20.558131], [-1.119846, 4.301042, 20.048815], [-1.121579, 4.300228, 18.31676], [-2.552344, 5.126619, 17.060573], [-1.121975, 4.299727, 15.807758], [-1.120166, 4.300962, 14.074807], [6.034857, 3.475427, 13.562491], [0.310611, 3.474675, 20.558796], [1.741871, 4.301027, 20.049014], [1.740574, 4.300181, 18.317116], [0.309454, 5.126316, 17.062628], [1.741068, 4.299228, 15.810535], [1.740901, 4.300936, 14.079087], [0.311143, 3.477232, 13.574768], [3.172418, 3.474686, 20.558566], [4.603574, 4.300973, 20.048528], [4.602222, 4.300223, 18.316306], [3.171829, 5.126466, 17.061457], [4.602651, 4.300173, 15.803672], [4.602607, 4.300914, 14.069126], [3.169686, 3.476016, 13.567799], [7.464895, 0.996427, 20.558124], [0.311002, 1.822744, 20.048491], [0.30946, 1.82199, 18.316329], [-1.121232, 2.647799, 17.060601], [0.3098, 1.821229, 15.803624], [0.310203, 1.822722, 14.068575], [7.463864, 0.995197, 13.564322], [1.741456, 0.996403, 20.557966], [3.172757, 1.82273, 20.048532], [3.171421, 1.822174, 18.316349], [1.740498, 2.647534, 17.061156], [3.171294, 1.821794, 15.803728], [3.171827, 1.822452, 14.068992], [1.741182, 0.996441, 13.561836], [4.603224, 0.996458, 20.558564], [6.034413, 1.822708, 20.048521], [6.032904, 1.822248, 18.316307], [4.602237, 2.648123, 17.059898], [6.033293, 1.822224, 15.803622], [6.033701, 1.822371, 14.069092], [4.602811, 0.993699, 13.567683], [4.603209, 5.953007, 20.558115], [-2.55067, 6.779312, 20.048475], [-2.552269, 6.778666, 18.316317], [0.309891, 0.16993, 17.060611], [-2.552531, 6.778948, 15.803602], [-2.551232, 6.779026, 14.068508], [4.601492, 5.952896, 13.564307], [-1.120258, 5.953025, 20.558791], [0.311002, 6.779352, 20.048997], [0.309461, 6.778957, 18.317101], [3.170845, 0.170069, 17.06112], [0.309153, 6.779432, 15.810466], [0.310304, 6.778778, 14.078961], [-1.118074, 5.952384, 13.574704], [1.741532, 5.953056, 20.558764], [3.172697, 6.779324, 20.048606], [3.171437, 6.778806, 18.316648], [6.033346, 0.170198, 17.061437], [3.172573, 6.779164, 15.806535], [3.171753, 6.778927, 14.073268], [1.73948, 5.951987, 13.583998]]}}, "notes_on_the_results": {"warnings": ["Whatever its alignment is said to be, the junction has next to no gap, by HSE06's or r²SCAN's edges or at the k-points of the strained stack. Electrons can then cross between the sheets, which the stack's coarse k-mesh counts badly, so the dipole, the barriers and the type of alignment are unreliable.", "MoSi₂N₄ isn't polar when free, but distorts in the stack. By our DFT code's single point on that sheet alone, the vacuum level then rises by 0.08 eV across it (6% of the smaller gap), from the first sheet's side to the second's. The dipole and the barriers leave that step out. It may be an artefact of relaxing a polar stack with no dipole correction."]}, "run_times": ["HSE06 bands of a free sheet in our DFT code, on 12×12 k-points (3 atoms): 20 s on 16 vCPUs (Intel Xeon).", "HSE06 bands of a free sheet with spin–orbit coupling in our DFT code, on 12×12 k-points (3 atoms): 348 s on 16 vCPUs (Intel Xeon).", "r²SCAN bands of a free sheet with spin–orbit coupling in our DFT code, on 24×24 k-points (3 atoms): 67 s on 16 vCPUs (AMD EPYC).", "single point in r²SCAN+rVV10, in our DFT code, 3 runs (12 to 75 atoms): 16 to 128 s each on 8 vCPUs (AMD EPYC, Intel Xeon)."]}